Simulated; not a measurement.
{"formula": "InAlVF6", "space_group": "P312", "property": "refractive index and optical absorption", "method": {"name": "r²SCAN+U by independent particles, moved to HSE06's gap, without excitons, local fields, phonons or spin–orbit coupling", "program": "dft", "known_error": "We have no test on magnets, and in our tests on 54 other crystals with direct gaps over 1.2 eV, it missed the refractive index measured below the gap by 3% on average."}, "notes": ["In a magnet one shift for all transitions is crude, and those within an ion's own shell, which colour many such crystals, are missing.", "Spin–orbit coupling, which is left out, may change the gap and this spectrum.", "The onsets share the error of HSE06's gap. In our tests on 44 magnetic insulators of 3d metals, HSE06 missed the measured gap, mostly an edge of absorption, by 0.7 eV on average, and was usually too wide.", "The remaining notes are on the crystal's structure and ground state.", "In our tests on five chlorides and bromides, the gap in r²SCAN with a U was up to 1.5 eV too narrow. We have tested no fluoride, whose gap may be several eV too narrow.", "r²SCAN+U can choose the wrong magnetic order, or give one to a crystal that really has none."], "caution": "Some of these results are doubtful; see the notes after them.", "structure": {"cell": {"a": 5.258, "c": 5.931}, "sites": [["In", "1a", 0, 0, 0], ["Al", "1d", "1/3", "2/3", 0.5], ["V", "1f", "2/3", "1/3", 0.5], ["F", "6l", 0.0386, 0.3905, 0.3278]], "relaxed_in": "r²SCAN+U (U = 1 eV on V)", "starting_structure": "a calculated one from the Alexandria database"}, "values": {"refractive_index_at_long_wavelengths": 1.57, "electronic_permittivity": 2.46, "refractive_index_at_589_nm": 1.6, "refractive_index_at_589_nm_by_polarisation": {"across c": 1.6, "along c": 1.58}, "birefringence_at_long_wavelengths": 0.017, "birefringence_at_589_nm": 0.022, "abbe_number": 28, "onset_of_direct_absorption_at_1_per_μm_eV": 3.64, "onset_above_band_gap_eV": 0.4, "onset_of_direct_absorption_at_10_per_μm_eV": 5.46, "direct_absorption_at_589_nm_per_μm": 0, "efficiency_of_an_ideal_solar_cell_0.5_μm_thick_by_direct_absorption_percent": 0.8}, "ground_state": {"method": "r²SCAN+U", "program": "dft", "energy_above_hull_meV_per_atom": 60, "magnetic_order": "ferromagnetic", "kind_of_order_is_decided_in_this_method": false}, "notes_on_the_results": {"notes": ["Every transition is moved up by 0.99 eV, which makes the least direct gap 3.30 eV, as in HSE06. The band gap in HSE06 is 3.24 eV, and without phonons nothing is absorbed between the two.", "The transition across r²SCAN+U's least direct gap, at M, is forbidden or nearly so: its Kane energy 2|p|²/m is under 0.01 eV. The first transition at that point whose mean Kane energy is 1 eV or more lies 2.14 eV higher.", "Direct absorption that is under 1 per μm, but can still matter in a thick piece, begins at the least direct gap of 3.30 eV.", "Some polarisation reaches 1 per μm at 3.58 eV, but from 4.04 to 4.64 eV none does, and only at 5.55 eV do they all. By axis, it is first reached at 5.41 eV across c and 3.58 eV along c. In between, the strongest absorption falls back to 0.51 per μm, at 5.16 eV.", "Up to 10 eV, the mean ε₂, smoothed, has peaks of 2.8 at 5.9 eV, 2.6 at 7.1 eV and 2.3 at 7.7 eV.", "A weaker band lies below the main absorption, and the onset at 1 per μm may be either's.", "The remaining notes are on the crystal's structure and ground state.", "The magnetic order is undecided, since the lowest states are too close to rank with confidence.", "The gap depends on the order: in r²SCAN+U and on the same k-points, another state, with opposed spins and no net moment, has a gap that is 0.06 eV wider."]}, "run_times": {"this_property": ["HSE06 single point with band energies (9 atoms, 4×4×4 k-mesh, bands at 2 k-points, spin-polarised): 34 s on 16 vCPUs (AMD EPYC).", "r²SCAN+U single point with independent-particle optics, 2 runs (9 atoms, 384 k-points, spin-polarised): 56 s (1 k-point for the optics, 19 empty bands) and 9.1 min (35 empty bands) on 4 vCPUs (AMD EPYC).", "Together these used 49 vCPU-minutes."]}}